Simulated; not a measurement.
{"formula": "C14H17N3O5", "space_group": "P-1", "property": "spin–orbit splittings at the band edges", "method": {"name": "r²SCAN with spin–orbit coupling", "program": "dft", "known_error": "In our tests on 11 semiconductors with no atom heavier than tellurium, r²SCAN's split-off energies were typically 5% under the measured ones (in Carrier and Wei, arXiv:cond-mat/0403409), while its gaps are usually too narrow, and its spin splittings have had only one test against measurement (Sakano et al., arXiv:1205.3005)."}, "notes": ["The bands, and so the gap, were made self-consistent with spin–orbit coupling, with no atom moved.", "The crystal has an inversion, which with time reversal keeps every level twofold, so no band's spins are split.", "Coordinates of k are in the reciprocal axes of the conventional cell.", "The remaining notes are on the crystal's structure and ground state.", "In a crystal of molecules, the gap in r²SCAN+rVV10 was typically 35 to 45% narrower than by G₀W₀ in our tests."], "values": {"r²SCAN_gap_without_the_coupling_eV": 3.01, "r²SCAN_gap_with_the_coupling_eV": 3.01, "valence_top_at": "zone-boundary point k = (0, 0.5, 0)", "conduction_bottom_at": "zone-boundary point k = (0.5, 0, −0.5)", "valence_spin_splitting_meV": 0, "valence_spin_splitting_coefficient_α_eV_Å": 0, "conduction_spin_splitting_meV": 0, "conduction_spin_splitting_coefficient_α_eV_Å": 0}, "structure": {"cell": {"a": 6.943, "b": 9.333, "c": 10.604, "alpha": 93.57, "beta": 96.92, "gamma": 94.25}, "sites": [["C", "2i", 0.0428, 0.231, 0.4308], ["C", "2i", 0.0468, 0.7995, 0.9943], ["C", "2i", 0.0456, 0.9924, 0.6947], ["C", "2i", 0.0888, 0.0925, 0.3889], ["C", "2i", 0.0812, 0.2795, 0.101], ["C", "2i", 0.1315, 0.5458, 0.8842], ["C", "2i", 0.1659, 0.4035, 0.8222], ["C", "2i", 0.1324, 0.7228, 0.6141], ["C", "2i", 0.224, 0.7469, 0.0339], ["C", "2i", 0.2262, 0.9423, 0.7389], ["C", "2i", 0.2817, 0.0398, 0.4326], ["C", "2i", 0.2682, 0.6166, 0.9786], ["C", "2i", 0.2773, 0.2269, 0.1458], ["C", "2i", 0.4519, 0.6261, 0.3902], ["H", "2i", 0.0179, 0.1008, 0.7261], ["H", "2i", 0.0064, 0.8997, 0.0362], ["H", "2i", 0.075, 0.5882, 0.2961], ["H", "2i", 0.144, 0.3008, 0.4969], ["H", "2i", 0.1771, 0.6181, 0.5857], ["H", "2i", 0.2723, 0.9225, 0.431], ["H", "2i", 0.3383, 0.0855, 0.5282], ["H", "2i", 0.2969, 0.4509, 0.3141], ["H", "2i", 0.3255, 0.8061, 0.1079], ["H", "2i", 0.3323, 0.1191, 0.8519], ["H", "2i", 0.3861, 0.0729, 0.3684], ["H", "2i", 0.4041, 0.5722, 0.0088], ["H", "2i", 0.3968, 0.7674, 0.7294], ["H", "2i", 0.4637, 0.6858, 0.4831], ["H", "2i", 0.4207, 0.4359, 0.6113], ["H", "2i", 0.4843, 0.9738, 0.8565], ["H", "2i", 0.4541, 0.7022, 0.3156], ["O", "2i", 0.0376, 0.3513, 0.7246], ["O", "2i", 0.278, 0.5329, 0.3736], ["O", "2i", 0.3039, 0.3368, 0.859], ["O", "2i", 0.3148, 0.1102, 0.0938], ["O", "2i", 0.388, 0.3039, 0.2322], ["N", "2i", 0.0381, 0.4034, 0.1552], ["N", "2i", 0.2628, 0.8072, 0.6974], ["N", "2i", 0.3636, 0.0214, 0.8164]], "relaxed_in": "r²SCAN+rVV10", "starting_structure": "a measured one from the Crystallography Open Database"}, "ground_state": {"method": "r²SCAN+rVV10", "program": "dft", "energy_above_hull_meV_per_atom": 168, "magnetic_order": "none"}, "notes_on_the_results": {"notes": ["Without the coupling, neither edge is a threefold level that lies clear of the other bands, so no split-off energy is given.", "The remaining notes are on the crystal's structure and ground state.", "Its volume ends 10% smaller than in the measured structure from which it began. The calculation leaves out thermal and zero-point expansion."]}, "run_times": {"this_property": ["r²SCAN single point, 2 runs (78 atoms): 12 s (18 k-points) and 41 s (60 k-points) on 16 vCPUs (Intel Xeon).", "r²SCAN single point with band energies, 3 runs (78 atoms, 18 k-points): from 25 s (bands at 15 k-points) to 52 s (bands at 69 k-points) on 16 vCPUs (Intel Xeon), summing to 2.0 min.", "r²SCAN+SOC single point with band energies (78 atoms, 18 k-points, with a search for the band edges over many further k-points): 39 s on 16 vCPUs (Intel Xeon).", "Together these used 57 vCPU-minutes."]}}